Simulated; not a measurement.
{"formula": "BaAg2GeTe3Se", "space_group": "P1", "property": "piezoelectric response", "method": {"name": "r²SCAN+rVV10, from the Berry phases and stresses of strained cells, the Born charges and the vibrations at Γ, at 0 K, with the response to a field in r²SCAN", "program": "dft", "known_error": "In our tests of r²SCAN on three crystals like wurtzite, d₃₃ was 2 to 20% from the measured one, and a soft crystal's coefficients, or those whose electrons' and atoms' parts largely cancel, can be much further off."}, "notes": ["The coefficients are the independent ones of one domain, in Voigt's notation, with x along a and y in the plane of a and b. e is for a held strain, and d for a free crystal. Both change sign in the inverted crystal.", "The values leave out spin–orbit coupling.", "The remaining notes are on the crystal's structure and ground state.", "The ground state's two gaps alone don't show whether spin–orbit coupling has inverted the bands.", "r²SCAN+rVV10 puts Cu's and Ag's filled d levels too high, so such a compound's gap is typically 0.6 to 1.1 eV too narrow, and can close."], "caution": "Some of these results are doubtful; see the notes after them.", "structure": {"cell": {"a": 6.825, "b": 6.756, "c": 6.933, "alpha": 111.45, "beta": 115.03, "gamma": 101.36}, "sites": [["Ag", "1a", 0, 0, 0], ["Ag", "1a", 0.3755, 0.3842, 0.0703], ["Ba", "1a", 0.1557, 0.6787, 0.5018], ["Ge", "1a", 0.675, 0.1543, 0.5048], ["Te", "1a", 0.0327, 0.5321, 0.8976], ["Te", "1a", 0.3056, 0.2029, 0.4971], ["Te", "1a", 0.6387, 0.13, 0.1082], ["Se", "1a", 0.7021, 0.8171, 0.5259]], "relaxed_in": "r²SCAN+rVV10", "starting_structure": "a calculated one from the Open Quantum Materials Database"}, "values": {"largest_longitudinal_e_C_per_m2": null, "largest_longitudinal_d_pC_per_N": null, "largest_shear_d_pC_per_N": null, "size_of_hydrostatic_d_pC_per_N": null, "largest_longitudinal_g_mV_m_per_N": null, "largest_thickness_coupling_k2_percent": null, "largest_shear_thickness_coupling_k2_percent": null, "largest_clamped_film_e31f_C_per_m2": null, "largest_harvesting_figure_GPa": null, "e_C_per_m2": null, "d_pC_per_N": null}, "ground_state": {"method": "r²SCAN+rVV10", "program": "dft", "energy_above_hull_meV_per_atom": 30, "magnetic_order": "none"}, "notes_on_the_results": {"notes": ["The numbers that follow are only as calculated, and are too unsure to count as results. In r²SCAN+rVV10 the gap is only 0.08 eV, under our limit of 0.1 eV, below which the response to a field may not be converged. A small error in the forces would change the coefficients e by more than a quarter, mostly through the vibration at 16 cm⁻¹. That vibration's kinetic energy is 67% Ag, 19% Te and 12% Ba.", "Piezoelectric stress coefficients, with x along a and y in the plane of a and b: e₁₁ = −0.43, e₁₂ = 0.20, e₁₃ = −0.05, e₁₄ = −0.15, e₁₅ = 0.00, e₁₆ = −0.08, e₂₁ = −0.29, e₂₂ = 0.02, e₂₃ = 0.05, e₂₄ = 0.02, e₂₅ = 0.06, e₂₆ = 0.18, e₃₁ = 0.42, e₃₂ = −0.22, e₃₃ = 0.53, e₃₄ = 0.17, e₃₅ = −0.16 and e₃₆ = −0.02 C/m².", "Elastic constants, with the atoms free and no field: C₁₁ = 44.1, C₁₂ = 26.7, C₁₃ = 21.8, C₂₂ = 47.2, C₂₃ = 24.2, C₃₃ = 57.8, C₄₄ = 12.0, C₅₅ = 13.3 and C₆₆ = 13.9 GPa, among others.", "The longitudinal e is largest in size along (x, y, z) = (−0.44, 0.11, 0.89), at +0.64 C/m². Of that, −0.03 comes from the electrons with the atoms held, and +0.67 from the atoms' shifts, to which the vibration at 16 cm⁻¹ (67% Ag, 19% Te and 12% Ba, by kinetic energy) gives +0.56.", "The coupling k² of a plate's longitudinal thickness vibration is too unsure to count as a result, since a strain or a vibration is so soft that a small error in its stiffness would change it by more than a quarter. A shear thickness vibration's k² is too unsure to count as a result, since a small error in the forces would change it by more than a quarter.", "A clamped film's transverse coefficient e₃₁,f is too unsure to count as a result, since a small error in the forces would change it by more than a quarter.", "The strain coefficients d are too unsure to count one by one, since together they would change by more than a quarter with C₁₁, C₂₂, … C₆₆ each 1 GPa stiffer and the vibrations stiffer by their likely error. Most of that change comes from the vibrations, the lowest of which is at 16 cm⁻¹. So stiffened, the largest longitudinal d would be 17.6 pC/N, a plate's largest voltage coefficient g would be 61.0 mV m/N and the largest shear coefficient would be 36.1 pC/N. The hydrostatic coefficient is too unsure to count as a result, since a small error in the forces would change it by more than a quarter.", "Those oversensitive figures came out as follows: the longitudinal k² 3.7%, the shear k² 13.8%, e₃₁,f 0.97 C/m², e₃₁,f²/ε 3.1 GPa, the largest longitudinal d 43.9 pC/N, a plate's largest g 128.7 mV m/N, the largest shear coefficient 85.5 pC/N and the hydrostatic coefficient 23.0 pC/N.", "A run warned that its k-mesh is coarse for the Berry phase, since the states at two neighbouring points overlap by only 0.52. So e and the figures that follow from it may be off, by an amount that we haven't tested."]}, "run_times": {"this_property": ["r²SCAN+rVV10 finite-difference Γ-point phonons with their ground state, 2 runs (8 atoms): 4.8 min (180 k-points) and 16 min (648 k-points) on 16 vCPUs (AMD EPYC).", "r²SCAN DFPT permittivity and Born charges with their ground state (8 atoms, 180 k-points, 648-point k-mesh for the density and further k-points of its own for the field's response): 5.2 min on 16 vCPUs (AMD EPYC).", "r²SCAN+rVV10 single point with Berry-phase polarisation, 13 runs (8 atoms, 7×7×7 k-mesh): 19 to 89 s each on 16 vCPUs, summing to 9.8 min.", "Together these used 9.6 vCPU-hours."]}}